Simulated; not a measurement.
{"formula": "CaHf2TiN4", "space_group": "Imma", "property": "relaxed structure and formation energy", "method": {"name": "r²SCAN", "program": "dft", "known_error": "On compounds other than oxides and halides in our tests, it missed measured formation enthalpies by 0.06 eV per atom and volumes by 1.6% on average. Its competing phases and elements may have used any of our builds. Put on one zero, their energies agreed within 0.13 meV per atom in nine of ten, but about one magnetic run in fifty ended in another state."}, "notes": ["A learned potential took the relaxation's first steps, and DFT finished it. No distortion of lower symmetry was looked for, except any that an order of spins or orbitals brings, so the crystal may be unstable against one.", "The values with spin–orbit coupling rest on a further run, with no atom moved and the spins started along c. All the others leave it out.", "The hull is built from a list of measured and predicted phases of these elements, in the same method. Most of those were relaxed by a learned potential and then loosely by DFT, which in a few left the potential's cell as it was.", "In our tests the cohesive energies of 22 transition metals missed by 0.4 eV per atom on average, and a compound carries its elements' errors in proportion.", "The states at the Fermi level are averaged over about 0.1 eV.", "A label such as Hf1 counts that element's sites, in the structure's order.", "The formation energy is relative to fcc Ca, hcp Hf, ω-Ti (lower in r²SCAN than its usual form) and N₂ molecules.", "Our list of phases has no other structure of this formula, so none was compared."], "caution": "Some of these results are doubtful; see the notes after them.", "structure": {"cell": {"a": 6.376, "b": 6.469, "c": 9.062}, "sites": [["Ca", "4c", 0.25, 0.25, 0.25], ["Hf", "4a", 0, 0, 0], ["Hf", "4d", 0.25, 0.25, 0.75], ["Ti", "4b", 0, 0, 0.5], ["N", "8h", 0, 0.0187, 0.7499], ["N", "8i", 0.2496, 0.25, 0.5074]], "relaxed_in": "r²SCAN", "before_relaxation": {"source": "a calculated one from the Alexandria database", "space_group": "Imma", "cell": {"a": 6.394, "b": 6.491, "c": 9.096}, "sites": [["Ca", "4c", 0.25, 0.25, 0.25], ["Hf", "4a", 0, 0, 0], ["Hf", "4d", 0.25, 0.25, 0.75], ["Ti", "4b", 0, 0, 0.5], ["N", "8h", 0, 0.0189, 0.7503], ["N", "8i", 0.2492, 0.25, 0.5073]]}}, "values": {"formation_energy_eV_per_atom": -1.779, "energy_above_hull_meV_per_atom": 102, "cohesive_energy_eV_per_atom": 6.61, "band_gap_eV": 0.0, "states_at_fermi_level_per_eV_per_atom": 0.29, "unenhanced_sommerfeld_coefficient_mJ_per_K2_per_mol_of_atoms": 0.68, "density_g_per_cm3": 8.9, "volume_Å3_per_atom": 11.68, "magnetic_order": "antiferromagnetic", "kind_of_order_is_decided_in_this_method": false, "net_moment_μB_per_formula_unit": 0.0, "formation_energy_with_spin_orbit_eV_per_atom": -1.777, "band_gap_with_spin_orbit_eV": 0.0, "states_at_fermi_level_with_spin_orbit_per_eV_per_atom": 0.29, "dimensions_of_bonding": 3, "is_polar": false, "nearest_neighbours_Å": {"Hf–N": 2.19, "Ti–N": 2.27, "Ca–N": 2.33}, "neighbours": {"Ca": "6 N (2 at 2.33 and 4 at 2.36 Å) [CaN₆ octahedron, angles 85 to 95°]", "Hf1": "6 N at 2.27 Å, 2 Ti at 3.19 Å, 4 Ca at 3.21 Å and 6 Hf (4 at 3.21 and 2 at 3.23 Å) [HfN₆ octahedron, angles 86 to 94°]", "Hf2": "6 N (4 at 2.19 and 2 at 2.20 Å), 6 Hf (2 at 3.19 and 4 at 3.21 Å) and 4 Ti at 3.21 Å [HfN₆ octahedron, angles 86 to 94°]", "Ti": "6 N at 2.27 Å, 6 Hf (2 at 3.19 and 4 at 3.21 Å), 4 Ca at 3.21 Å and 2 Ti at 3.23 Å [TiN₆ octahedron, angles 86 to 94°]", "N1": "3 Hf (2 at 2.19 and 1 at 2.27 Å), 1 Ti at 2.27 Å and 2 Ca at 2.36 Å", "N2": "3 Hf (1 at 2.20 and 2 at 2.27 Å), 2 Ti at 2.27 Å and 1 Ca at 2.33 Å"}, "shortest_distances_of_other_pairs_Å": {"Ca–Ca": 3.19}, "lowest_mixture_of_other_formulas": [{"formula": "CaHf2N3", "space_group": "P-3m1", "share_of_atoms": 0.75, "formation_energy_eV_per_atom": -1.861, "structure_is_from": "our own calculations"}, {"formula": "TiN", "space_group": "Fm-3m", "share_of_atoms": 0.25, "formation_energy_eV_per_atom": -1.943, "structure_is_from": "the Materials Project"}], "energy_above_that_mixture_meV_per_atom": 102}, "notes_on_the_results": {"notes": ["Through its 6 N, Ca shares edges with 2 Ca, 6 Hf and 4 Ti, and corners with 6 Hf. Through its 6 N, Hf1 shares edges with 4 Ca, 6 Hf and 2 Ti, and corners with 6 Ti. Through its 6 N, Hf2 shares edges with 2 Ca, 6 Hf and 4 Ti, and corners with 6 Ca. Through its 6 N, Ti shares edges with 4 Ca, 6 Hf and 2 Ti, and corners with 6 Hf.", "The magnetic order is undecided, since the lowest states are too close to rank with confidence. Only some starts reach its moments, and DFT often gives such a metal moments that the real one lacks, so this one's may not be real.", "It has no gap, as the valence and conduction bands overlap, by at least 0.58 eV.", "With spin–orbit coupling it has no gap, as the valence and conduction bands overlap by at least 0.58 eV. Without it there is none, as they overlap by at least 0.58 eV. The two overlaps come from different k-points, so a change in them needn't all be the coupling's."]}, "run_times": {"relaxation_and_ground_state": ["The learned potential PET-MAD, first guess at the structure, which DFT may not use (16 atoms): 12 s on 4 vCPUs (AMD EPYC).", "r²SCAN single point, 3 runs (16 atoms): from 13 s (192 k-points, light settings) to 37 s (48 k-points, spin-polarised) on 4 vCPUs (Intel Xeon), summing to 66 s.", "r²SCAN single point, 13 runs: from 6 s (16 atoms, 192 k-points, spin-polarised, light settings) to 2.7 min (32 atoms, 256 k-points, spin-polarised) on 16 vCPUs, summing to 12 min.", "r²SCAN relaxation, 5 runs (5 steps): from 20 s (16 atoms, 192 k-points, spin-polarised) to 3.2 min (32 atoms, 256 k-points, spin-polarised) on 16 vCPUs (Intel Xeon), summing to 6.8 min.", "r²SCAN single point with band energies, 3 runs (32 atoms, 256 k-points, spin-polarised): from 1.7 min (bands at 138 k-points) to 3.0 min (bands at 32 k-points) on 16 vCPUs, summing to 7.1 min.", "r²SCAN single point with density of states (32 atoms, 64 k-points, 512-point k-mesh for the density of states, spin-polarised): 82 s on 16 vCPUs (Intel Xeon).", "r²SCAN+SOC single point with density of states (32 atoms, 64 k-points, 512-point k-mesh for the density of states): 5.9 min on 16 vCPUs (Intel Xeon).", "r²SCAN+SOC single point with band energies (32 atoms, 64 k-points, bands at 14 k-points): 77 s on 16 vCPUs (AMD EPYC).", "Together these used 9.3 vCPU-hours."]}}